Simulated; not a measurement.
{"formula": "Cd4Al6O12Te", "space_group": "I-43m", "property": "relaxed structure and formation energy", "method": {"name": "r²SCAN", "program": "dft", "known_error": "On oxides and halides in our tests, it missed measured formation enthalpies by 0.07 eV per atom and volumes by 1% on average. Its competing phases and elements may have used any of our builds. Put on one zero, their energies agreed within 0.13 meV per atom in nine of ten, but about one magnetic run in fifty ended in another state."}, "notes": ["A learned potential took the relaxation's first steps, and DFT finished it. No distortion of lower symmetry was looked for, except any that an order of spins or orbitals brings, so the crystal may be unstable against one.", "The values with spin–orbit coupling rest on a further run, with no atom moved. All the others leave it out.", "The hull is built from a list of measured and predicted phases of these elements, in the same method. Most of those were relaxed by a learned potential and then loosely by DFT, which in a few left the potential's cell as it was.", "Our list of phases has no other structure of this formula, so none was compared.", "The gap in r²SCAN is typically 20 to 30% too narrow, by our tests.", "With spin–orbit coupling a gap in r²SCAN is usually too narrow, so it needn't be nearer the real one than the gap without."], "values": {"formation_energy_eV_per_atom": -2.55, "energy_above_hull_meV_per_atom": 0, "cohesive_energy_eV_per_atom": 5.25, "band_gap_eV": 3.13, "gap_is_direct": false, "least_direct_gap_eV": 3.14, "density_g_per_cm3": 4.27, "volume_Å3_per_atom": 15.73, "magnetic_order": "none", "formation_energy_with_spin_orbit_eV_per_atom": -2.548, "band_gap_with_spin_orbit_eV": 3.01, "least_direct_gap_with_spin_orbit_eV": 3.02, "dimensions_of_bonding": 3, "is_polar": false, "nearest_neighbours_Å": {"Al–O": 1.76, "Cd–O": 2.21, "Cd–Te": 2.8}, "neighbours": {"Cd": "3 O at 2.21 Å and 1 Te at 2.80 Å [CdO₃Te tetrahedron, angles 105 to 113°]", "Al": "4 O at 1.76 Å [AlO₄ tetrahedron, angles 107 to 114°]", "O": "2 Al at 1.76 Å (129° apart) and 1 Cd at 2.21 Å", "Te": "4 Cd at 2.80 Å"}, "shortest_distances_of_other_pairs_Å": {"Al–Al": 3.17, "Cd–Al": 3.36}, "lowest_mixture_of_other_formulas": [{"formula": "Al2O3", "space_group": "R-3c", "share_of_atoms": 0.652, "formation_energy_eV_per_atom": -3.308, "structure_is_from": "the Materials Project"}, {"formula": "CdO", "space_group": "Fm-3m", "share_of_atoms": 0.261, "formation_energy_eV_per_atom": -1.257, "structure_is_from": "the Materials Project"}, {"formula": "CdTe", "space_group": "F-43m", "share_of_atoms": 0.087, "formation_energy_eV_per_atom": -0.568, "structure_is_from": "the Materials Project"}], "energy_above_that_mixture_meV_per_atom": -15}, "structure": {"cell": {"a": 8.977}, "sites": [["Cd", "8c", 0.1799, 0.1799, 0.1799], ["Al", "12d", 0.25, 0.5, 0], ["O", "24g", 0.1436, 0.1436, 0.4207], ["Te", "2a", 0, 0, 0]], "relaxed_in": "r²SCAN", "before_relaxation": {"source": "a calculated one from the Materials Project", "space_group": "I-43m", "cell": {"a": 9.078}, "sites": [["Cd", "8c", 0.1793, 0.1793, 0.1793], ["Al", "12d", 0.25, 0.5, 0], ["O", "24g", 0.1433, 0.1433, 0.4212], ["Te", "2a", 0, 0, 0]]}}, "notes_on_the_results": {"notes": ["Through its 3 O and 1 Te, Cd shares corners with 3 Cd (Cd–Te–Cd 109°) and 6 Al. Through its 4 O, Al shares corners with 4 Cd and 4 Al (Al–O–Al 129°).", "The formation energy is relative to hcp Cd, fcc Al, O₂ molecules and trigonal Te.", "The relaxed crystal is itself among the listed phases, one from the Materials Project, and the Materials Project or the COD lists a sample in its space group.", "No moments survive from a start with parallel spins.", "The band gap is indirect, from a point near k = (0.5, 0.5, 0.33) to Γ. The least direct gap lies at Γ. Here k is in the reciprocal axes of the conventional cell."]}, "run_times": {"relaxation_and_ground_state": ["r²SCAN single point, 3 runs (23 atoms): from 11 s (5×5×5 k-mesh) to 20 s (3×3×3 k-mesh) on 4 vCPUs, summing to 51 s.", "r²SCAN relaxation (23 atoms, 3×3×3 k-mesh, 4 steps): 12 s on 4 vCPUs (Intel Xeon 6975P-C).", "r²SCAN single point with band energies, 2 runs (23 atoms, 3×3×3 k-mesh): 12 s (bands at 10 k-points) and 28 s (bands at 20 k-points) on 4 vCPUs (Intel Xeon).", "r²SCAN+SOC single point with band energies (23 atoms, 3×3×3 k-mesh, bands at 8 k-points): 53 s on 4 vCPUs (Intel Xeon 6975P-C).", "r²SCAN+SOC single point with band energies (23 atoms, 3×3×3 k-mesh, with a search for the band edges over many further k-points): 15 s on 16 vCPUs (Intel Xeon).", "Together these used 14 vCPU-minutes."]}}